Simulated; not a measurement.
{"formula": "ZrNiSn", "space_group": "F-43m", "property": "relaxed structure and ground state", "method": {"name": "r²SCAN", "program": "dft", "spin_orbit_shift_from": {"band gap": "r²SCAN+SOC", "formation energy": "r²SCAN+SOC"}, "in_general": "The crystal is relaxed with density functional theory in a plane-wave PAW code, using r²SCAN, a meta-GGA functional, with spin. DFT starts from a learned potential's guess (PET-MAD or PET-OMat) where that lies near the starting structure, and from the starting structure too where the guess goes far. A few collinear magnetic orders are tried wherever a moment survives, and the relaxation keeps the starting symmetry unless such an order lowers it. All this is at 0 K, for perfectly ordered crystals, without zero-point energy, spin–orbit coupling, a Hubbard U or long-range dispersion forces."}, "values": {"volume_Å3_per_atom": 19.05, "density_g_per_cm3": 7.81, "formation_energy_eV_per_atom": -0.754, "cohesive_energy_eV_per_atom": 5.29, "band_gap_eV": 0.61, "least_direct_gap_eV": 1.16, "formation_energy_with_spin_orbit_eV_per_atom": -0.754, "band_gap_with_spin_orbit_eV": 0.61, "magnetic_order": "none"}, "structure": {"cell": {"a": 6.114}, "sites": [["Zr", "4a", 0, 0, 0], ["Ni", "4c", 0.25, 0.25, 0.25], ["Sn", "4b", 0.5, 0.5, 0.5]], "relaxed_in": "r²SCAN", "starting_structure": "a calculated one from the Materials Project", "before_relaxation": {"space_group": "F-43m", "cell": {"a": 6.115}, "sites": [["Zr", "4a", 0, 0, 0], ["Ni", "4c", 0.25, 0.25, 0.25], ["Sn", "4b", 0.5, 0.5, 0.5]]}}, "notes_on_the_results": {"notes": ["Relaxed ZrNiSn: space group F-43m, 3 atoms in the primitive cell, 19.05 Å³ per atom, 7.81 g/cm³", "Neighbours: Zr has 4 Ni at 2.65 Å and 6 Sn at 3.06 Å. Ni has 4 Zr at 2.65 Å and 4 Sn at 2.65 Å. Sn has 4 Ni at 2.65 Å and 6 Zr at 3.06 Å.", "Formation energy: −0.754 eV per atom, from ω-Zr (space group P6/mmm, lower in r²SCAN than its usual form), ferromagnetic fcc Ni (space group Fm-3m) and grey Sn (space group Fd-3m).", "Magnetism: no moments survive from a start with parallel spins.", "Band gap (r²SCAN): 0.61 eV, indirect, from Γ to X. The least direct gap is 1.16 eV, at X.", "Band gap in r²SCAN, with spin–orbit coupling: 0.61 eV, against 0.61 eV without it. With it the least direct gap is 1.03 eV.", "In r²SCAN the coupling hardly changes the formation energy."]}, "run_times": {"this_calculation": ["r²SCAN single point, 4 runs (3 atoms): from 3 s (6×6×6 k-mesh) to 11 s (6×6×6 k-mesh, spin-polarised) on 4 vCPUs, summing to 24 s.", "r²SCAN relaxation (3 atoms, 7×7×7 k-mesh, 4 steps): 12 s on 4 vCPUs (Intel Xeon).", "r²SCAN single point with band energies, 2 runs (3 atoms, 7×7×7 k-mesh): 4 s (bands at 6 k-points) and 6 s (bands at 84 k-points) on 4 vCPUs (AMD EPYC).", "r²SCAN+SOC single point with band energies (3 atoms, 6×6×6 k-mesh, bands at 9 k-points): 16 s on 4 vCPUs (AMD EPYC).", "Together these used 4.1 vCPU-minutes."]}}